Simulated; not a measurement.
{"title": "Cl* + H* → HCl(g), at neighbouring atoms of two dimers in one row (Ge–Cl and Ge–H) on Ge(001)-2×1, with one As atom as the first atom's partner in its dimer", "sort": "recombinative desorption", "process": "epitaxy on Ge from the vapour, or its doping, pretreatment or contamination", "equation": "Cl* + H* → HCl(g)", "surface": "Ge(001)-2×1, with one As atom as the first atom's partner in its dimer: rows of dimers, eight to a cell. It is clean but for the reacting site. The site is neighbouring atoms of two dimers in one row (Ge and Ge), of which the first bears Cl and the second H. In the equation, * marks a group on the surface.", "series": [{"series": "recombinative desorption, as the crystal changes (reaction: Cl* + H* → HCl(g); face: (001)-2×1; cover of the other sites: none; site: neighbouring atoms of two dimers in one row; a guest atom: with one As atom as the first atom's partner in its dimer)", "what_changes": "the crystal", "here": "Ge, at neighbouring atoms of two dimers in one row (Ge–Cl and Ge–H)"}, {"series": "recombinative desorption, as a guest atom changes (reaction: Cl* + H* → HCl(g); crystal: Ge; face: (001)-2×1; cover of the other sites: none; at neighbouring atoms of two dimers in one row (Ge–Cl and Ge–H))", "what_changes": "a guest atom", "here": "with one As atom as the first atom's partner in its dimer"}, {"series": "recombinative desorption, as the reaction changes (crystal: Ge; face: (001)-2×1; cover of the other sites: none; site: neighbouring atoms of two dimers in one row; a guest atom: with one As atom as the first atom's partner in its dimer)", "what_changes": "the reaction", "here": "Cl* + H* → HCl(g), at neighbouring atoms of two dimers in one row (Ge–Cl and Ge–H)"}, {"series": "recombinative desorption, as the cover of the other sites changes (reaction: Cl* + H* → HCl(g); crystal: Ge; face: (001)-2×1; a guest atom: with one As atom as the first atom's partner in its dimer; at neighbouring atoms of two dimers in one row (Ge–Cl and Ge–H))", "what_changes": "the cover of the other sites", "here": "none"}], "method": {"slab": "The slab has 7 atomic layers, and was built at the bulk's r²SCAN+rVV10 lattice constants. Its lowest two layers are held, as is the underside's ending of H. The top's reconstruction and cover were chosen, and weren't tested against others. For this record DFT relaxed all but the 64 held atoms of the slab's 146 (Ge₁₁₁AsH₃₃Cl), in a periodic cell of 16.00 by 16.00 Å at 90° (2.56 nm²) that is 25 Å high.", "dft": "Plane-wave PAW DFT in our DFT code, with a cutoff of 510 eV (around which the plane waves fade out), the single k-point (0.25, 0.25), Gaussian smearing of 0.02 eV and a dipole correction. Each gas is one molecule in a box, at the same cutoff. Structures were converged on r²SCAN+rVV10's own forces, to 0.03 eV/Å unless a doubt says otherwise, by our optimiser, in which a learned potential only chooses the next point. Each energy is then a single point with a search for lower electronic states, magnetic ones included. The values in HSE06-D3(BJ), rev-vdW-DF2 and RPBE are such single points on r²SCAN+rVV10's structures, and not those methods' own minima or saddles. RPBE has no dispersion term, so can put a state that dispersion binds, as it does a large adsorbed molecule, far too high.", "search": "Paths were searched with the potential PET-MAD (PET-MAD-S 1.6, learned from r²SCAN without spin), with D3(BJ) added. From 1 choice of reacting atoms it relaxed 95 poses with the bonds half made, tried to climb from 2 of them to saddles, and drove the bonds from 10 other starts, and found 10 paths, repeats included. 2 of the lowest paths were then tried in DFT. The record gives one that runs downhill from the gas if there is one, and otherwise the lowest, preferring those without side reactions. A lower path, or another reaction altogether, may exist.", "zero_point_terms": "They are harmonic, from the vibrations of 9 atoms at and around the reacting bonds, with all the others held. Each is for r²SCAN+rVV10's own states, and needn't suit a method whose value is between others.", "warnings": "The optimiser's points go through the program's interface for dynamics, which can warn of a trajectory's energy whenever the search jumps to an unrelated structure. A real change of electronic state at a given structure shows against its single point, and is then listed as a doubt."}, "known_errors": ["This sort of step missed our check against measurements. Against 6 measured barriers to the desorption of H₂ from Si, Ge and diamond, and of HCl and HBr from Ge, with zero-point terms added and the lowest of our mechanisms for each, r²SCAN+rVV10 was off by 0.33 eV on average (15% of their mean size), and too high in 4. On the same structures the error was 0.34 eV (15%) in HSE06-D3(BJ), 0.43 eV (19%) in rev-vdW-DF2, 0.49 eV (21%) in RPBE. Of 8 differences over 0.3 eV between those cases, r²SCAN+rVV10 had the right sign in 8, and was off by 0.63 eV (39%) on average. Most of the references rest on desorption peaks with an assumed prefactor, and are uncertain by about 15%. The largest misses, on diamond, are each for one mechanism. ", "In 94 random steps of this kind, a second search with two to four times the tries found a path more than 0.1 eV lower, or one with no barrier, in 6, where barriers averaged 1.0 eV. Six slower ones hadn't ended, and neither search can find a mechanism that wasn't among its routes.", "On our structures, mostly of non-metals, VASP's single points repeated 133 of r²SCAN+rVV10's barriers to 0.008 eV on average (1% of their mean size), and 159 reaction energies to 0.012 eV (1%). A finer k-mesh moved such values by under 0.01 eV on average (under 1%), and by 0.17 eV at most.", "Energies are electronic ones, extrapolated to no smearing, with no zero-point, thermal or entropy terms and no spin–orbit coupling. They hold for this slab and coverage, and the slab's size wasn't varied for this case."], "reacting_bonds": {"site_and_mechanism": "the two groups join and leave", "bonds_to_form": ["Cl146–H145"], "bonds_to_break": ["Ge15–H145"], "bonds_free_to_break_or_stay": ["Ge11–Cl146"]}, "outcome": "No saddle was found. The atoms were dragged into the product's bonding, and fell out of it when they were let go. So as far as it was followed, the step needs only the rise to the products apart. The rest of the way to the gas wasn't calculated.", "values": [{"quantity": "rise with no saddle", "definition": "The energy of the products apart less that of the surface before the step. r²SCAN+rVV10 found no saddle on the way. The other methods didn't test for one.", "eV": {"r²SCAN+rVV10": 2.05, "HSE06-D3(BJ)": 2.01, "rev-vdW-DF2": 1.67, "RPBE": 1.39}, "agreement": "The slab's 3 methods with dispersion span 0.38 eV, or 19% of r²SCAN+rVV10's value.", "zero_point_term_to_add_eV": {"r²SCAN+rVV10": -0.06}}, {"quantity": "reaction energy", "definition": "The energy of the products apart less that of the surface before the step. It's negative where the step releases energy. The surface after is the lowest of 3 relaxed forms.", "eV": {"r²SCAN+rVV10": 2.05, "HSE06-D3(BJ)": 2.01, "rev-vdW-DF2": 1.67, "RPBE": 1.39}, "agreement": "The slab's 3 methods with dispersion agree on the sign, and span 0.38 eV, or 19% of r²SCAN+rVV10's value. RPBE, without dispersion, has the same sign as r²SCAN+rVV10.", "zero_point_term_to_add_eV": {"r²SCAN+rVV10": -0.06}}], "states": {"about": "All of these are r²SCAN+rVV10's, unless a key names another method. An atom's number is its place in the cell, and a bonded neighbour is any atom within about 1.3 times the sum of the covalent radii, which at a saddle can be a mere contact. Energies count from the surface before the step, with any arriving gas far away. Stiff vibrations are the harmonic ones above 1300 cm⁻¹, of the atoms around the reacting bonds alone. Bader's charges are left out where their basins were doubtful, and on a slab with covalent bonds between like atoms, where their signs can mislead. Löwdin's are on another scale, and are too positive by the electrons that their orbitals miss, as their mean shows. Atoms' moments are Hirshfeld's. A slab's gap and edges are those of the whole thin slab at its k-points, surface states and underside included, so they aren't the material's own. Those points omit Γ, so they can overstate even the slab's gap, and serve only to compare states. Where a molecule has no bound empty level, its LUMO is a state of its box. The dipole is the whole cell's, and is positive where its positive end is on top.", "in_order": [{"state": "the surface before the step", "is": "a minimum", "energy_eV": 0.0, "lengths_Å": {"Cl146–H145": 4.03, "Ge15–H145": 1.54, "Ge11–Cl146": 2.19}, "stiff_vibrations_per_cm": [2063], "bonded_neighbours_Å": {"Ge11": "Cl146 2.19, Ge23 2.47, Ge27 2.47, As12 2.52", "Ge15": "H145 1.54, Ge27 2.44, Ge31 2.46, Ge16 2.52", "H145": "Ge15 1.54", "Cl146": "Ge11 2.19"}, "loewdin_charges_e": {"Ge11": 0.36, "Ge15": 0.1, "H145": -0.01, "Cl146": -0.27, "mean of all atoms": 0.03}, "moments_muB": {"cell": 1.0, "Ge16": 0.53}, "gap_eV": {"r²SCAN+rVV10": 0.71, "HSE06-D3(BJ)": 1.05}, "band_edges_from_the_vacuum_eV": {"r²SCAN+rVV10": {"highest_filled": -5.25, "lowest_empty": -4.54}, "HSE06-D3(BJ)": {"highest_filled": -5.35, "lowest_empty": -4.3}}, "dipole_e_Å": -0.34}, {"state": "the path's start", "is": "a minimum", "energy_eV": 0.0, "lengths_Å": {"Cl146–H145": 4.02, "Ge15–H145": 1.54, "Ge11–Cl146": 2.19}}, {"state": "the path's end", "is": "no minimum, but the point to which the atoms were dragged", "energy_eV": 2.08, "lengths_Å": {"Cl146–H145": 1.29, "Ge15–H145": 3.2, "Ge11–Cl146": 4.11}}, {"state": "the surface after the step", "is": "a minimum", "bonded_neighbours_Å": {"Ge11": "Ge23 2.48, Ge27 2.48, As12 2.52", "Ge15": "Ge27 2.43, Ge31 2.44, Ge16 2.51"}, "loewdin_charges_e": {"Ge11": 0.09, "Ge15": 0.2, "mean of all atoms": 0.03}, "moments_muB": {"cell": 1.0, "Ge11": 0.5}, "gap_eV": {"r²SCAN+rVV10": 0.67, "HSE06-D3(BJ)": 0.99}, "band_edges_from_the_vacuum_eV": {"r²SCAN+rVV10": {"highest_filled": -5.11, "lowest_empty": -4.44}, "HSE06-D3(BJ)": {"highest_filled": -5.19, "lowest_empty": -4.2}}, "dipole_e_Å": -0.15}, {"state": "the leaving gas", "is": "a molecule of HCl", "lengths_Å": {"Cl146–H145": 1.28}, "stiff_vibrations_per_cm": [2972], "bonded_neighbours_Å": {"H145": "Cl146 1.28", "Cl146": "H145 1.28"}, "loewdin_charges_e": {"H145": 0.28, "Cl146": -0.19, "mean of all atoms": 0.05}, "homo_lumo_gap_eV": {"r²SCAN+rVV10": 7.77, "HSE06-D3(BJ)": 8.29}}]}, "structures": {"about": "Positions in Å of the reacting groups and the atoms that hold them, with the vacuum along +z. The slab is periodic in its plane, so two bonded atoms may be printed a cell apart. The minima and saddles are r²SCAN+rVV10's.", "the path's start": "Ge11 8.90 8.00 15.23; As12 11.40 7.98 15.52; Ge15 8.72 12.03 15.33; Ge16 11.24 11.94 15.37; Ge23 8.11 5.98 14.05; Ge27 8.12 10.03 14.06; Ge31 8.12 14.09 14.14; H145 8.19 11.97 16.77; Cl146 8.12 7.98 17.28", "the surface after the step": "Ge11 8.94 8.00 15.33; As12 11.45 8.00 15.50; Ge15 9.05 12.05 14.92; Ge16 11.43 11.94 15.71; Ge23 8.11 6.03 14.07; Ge27 8.11 9.97 14.07; Ge31 8.09 14.15 14.14"}, "run_times": ["relaxations with the learned potential PET-MAD and D3(BJ) (146 atoms): 28 s on 8 vCPUs (Intel Xeon).", "a run of our DFT code that needed more memory, 9 runs (144 to 146 atoms): 346 to 1,097 s each on 16 vCPUs (AMD EPYC, Intel Xeon).", "r²SCAN+rVV10 relaxation in our DFT code, with the learned potential PET-MAD choosing the steps, 6 runs (144 to 146 atoms): 355 to 1,913 s each on 32 vCPUs (AMD EPYC, AMD EPYC 9755, Intel Xeon).", "r²SCAN+rVV10 single point in our DFT code, with a search for lower electronic states, 8 runs (144 to 146 atoms): 269 to 693 s each on 16 vCPUs (AMD EPYC, Intel Xeon).", "search for the step's paths with the learned potential PET-MAD and D3(BJ) (146 atoms): 5,205 s on 16 vCPUs (AMD EPYC).", "r²SCAN+rVV10 search for saddles and their ends in our DFT code, with the learned potential PET-MAD choosing the steps (146 atoms): 21,184 s on 32 vCPUs (AMD EPYC).", "r²SCAN+rVV10 relaxation of a molecule in our DFT code, with the learned potential PET-MAD choosing the steps (2 atoms): 15 s on 8 vCPUs (AMD EPYC 9755).", "r²SCAN+rVV10 single point of a molecule in our DFT code, with a search for lower electronic states (2 atoms): 18 s on 8 vCPUs (AMD EPYC 9755).", "rev-vdW-DF2 single point of a molecule in our DFT code, with a search for lower electronic states (2 atoms): 19 s on 8 vCPUs (AMD EPYC 9755).", "RPBE single point of a molecule in our DFT code, with a search for lower electronic states (2 atoms): 9 s on 8 vCPUs (AMD EPYC 9755).", "HSE06-D3(BJ) single point of a molecule in our DFT code, with a search for lower electronic states (2 atoms): 23 s on 8 vCPUs (AMD EPYC 9755).", "rev-vdW-DF2 single point in our DFT code, with a search for lower electronic states, 2 runs (144 to 146 atoms): 244 to 672 s each on 16 vCPUs (AMD EPYC, Intel Xeon Platinum 8259CL).", "RPBE single point in our DFT code, with a search for lower electronic states, 2 runs (144 to 146 atoms): 330 to 524 s each on 16 vCPUs (AMD EPYC 9755, Intel Xeon).", "HSE06-D3(BJ) single point in our DFT code, with a search for lower electronic states, 2 runs (144 to 146 atoms): 965 to 2,232 s each on 32 vCPUs (Intel Xeon).", "r²SCAN+rVV10 force constants by finite differences in our DFT code, 2 runs (144 to 146 atoms): 2,572 to 3,528 s each on 32 vCPUs (AMD EPYC 9755).", "r²SCAN+rVV10 force constants by finite differences in our DFT code (2 atoms): 33 s on 8 vCPUs (AMD EPYC 9755)."]}